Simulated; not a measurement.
{"formula": "SrYCoO4", "space_group": "I4mm", "property": "phonon spectrum", "method": {"name": "harmonic phonons by finite displacements in r²SCAN+U", "program": "Our DFT code for the forces and phonopy 4.13 for the interpolation, with our own scripts for the force constants and sums", "known_error": "In our tests of r²SCAN, 11 of 136 crystals with a measured structure had an imaginary mode, and in 7 crystals whose lowest mode was at 20i to 73i cm⁻¹, VASP's lay within 9 cm⁻¹ of it."}, "notes": ["The force constants are from frozen waves at 4 distinct wavevectors, on a superlattice that is at least 7 Å across.", "The LO–TO splitting is from Born charges and ε∞ found by perturbation theory in our DFT code with r²SCAN+U.", "The optical frequencies at Γ are without the shift of the longitudinal modes.", "The zone's boundary is listed only where a wave doubles the cell.", "The dispersion's lines are in the reciprocal axes of the conventional cell, and run from Γ up to the wave that doubles the primitive cell. A point with * is interpolated, which is least sure for the lowest branches, and can make a real mode imaginary. At ζ = 0 the longitudinal modes have their shift for that direction. On a superlattice under 10 Å across, a low mode with * can be off by half or more, as one was in our test of HfVGe.", "A negative frequency is an imaginary one.", "Wavevectors q are in the reciprocal axes of the conventional cell.", "The remaining notes are on the crystal's structure and ground state.", "In a compound of low-spin Fe, Co or Ni without moments, the gap in r²SCAN+U can be too wide as well as too narrow."], "caution": "Some of these results are doubtful; see the notes after them.", "values": {"has_imaginary_modes": true, "most_imaginary_frequency_cm-1": -83, "most_imaginary_at": "q = (1/2, 1/2, 0)", "highest_frequency_cm-1": 808, "optical_frequencies_at_gamma_cm-1": [111, 111, 157, 157, 231, 276, 294, 294, 318, 318, 356, 386, 386, 394, 487, 579, 662, 662], "highest_longitudinal_frequency_at_gamma_cm-1": 762, "frequencies_at_zone_boundary_cm-1": {"q = (1/2, 1/2, 0)": [-83, -52, 137, 160, 160, 171, 210, 214, 255, 281, 318, 328, 382, 397, 429, 476, 481, 493, 557, 718, 808], "q = (0, 0, 1)": [90, 90, 97, 97, 152, 152, 175, 202, 243, 260, 260, 337, 337, 355, 390, 390, 470, 551, 635, 662, 662], "q = (1/2, 0, 1/2)": [103, 120, 134, 154, 167, 184, 194, 232, 274, 295, 324, 341, 360, 380, 393, 429, 448, 523, 568, 663, 777]}, "dispersion_cm-1": {"(ζ, 0, 0)": {"ζ = 0": [0, 0, 0, 111, 126, 157, 218, 231, 276, 294, 295, 318, 318, 356, 386, 394, 460, 487, 579, 662, 762], "ζ = 1/4*": [78, 97, 117, 138, 158, 166, 215, 222, 274, 298, 302, 329, 338, 381, 382, 408, 455, 498, 575, 663, 771], "ζ = 1/2*": [103, 121, 125, 159, 180, 184, 192, 222, 274, 296, 333, 341, 357, 380, 391, 433, 445, 516, 572, 663, 777], "ζ = 3/4*": [99, 109, 113, 150, 167, 187, 204, 209, 254, 271, 275, 340, 345, 373, 386, 412, 456, 525, 578, 663, 749], "ζ = 1": [90, 90, 97, 97, 152, 152, 175, 202, 243, 260, 260, 337, 337, 355, 390, 390, 470, 551, 635, 662, 662]}, "(ζ, ζ, 0)": {"ζ = 0": [0, 0, 0, 111, 126, 157, 218, 231, 276, 294, 295, 318, 318, 356, 386, 394, 460, 487, 579, 662, 762], "ζ = 1/8*": [70, 81, 103, 118, 127, 181, 220, 233, 278, 283, 295, 310, 333, 364, 398, 400, 458, 491, 576, 667, 766], "ζ = 1/4*": [88, 118, 127, 139, 155, 217, 224, 228, 269, 275, 290, 305, 370, 375, 418, 433, 449, 499, 570, 682, 778], "ζ = 3/8*": [21, 44, 151, 154, 167, 191, 212, 218, 250, 281, 306, 324, 385, 391, 435, 453, 463, 501, 561, 706, 798], "ζ = 1/2": [-83, -52, 137, 160, 160, 171, 210, 214, 255, 281, 318, 328, 382, 397, 429, 476, 481, 493, 557, 718, 808]}, "(0, 0, ζ)": {"ζ = 0": [0, 0, 0, 111, 111, 157, 157, 240, 277, 294, 294, 318, 318, 356, 386, 386, 477, 550, 646, 662, 662], "ζ = 1/4*": [28, 28, 52, 110, 110, 157, 157, 237, 274, 287, 287, 323, 323, 356, 387, 387, 476, 550, 645, 662, 662], "ζ = 1/2*": [54, 54, 101, 108, 108, 156, 156, 229, 264, 274, 274, 331, 331, 356, 388, 388, 474, 549, 641, 662, 662], "ζ = 3/4*": [76, 76, 103, 103, 147, 153, 153, 217, 250, 264, 264, 335, 335, 356, 389, 389, 472, 550, 637, 662, 662], "ζ = 1": [90, 90, 97, 97, 152, 152, 175, 202, 243, 260, 260, 337, 337, 355, 390, 390, 470, 551, 635, 662, 662]}}, "density_of_states": {"bin_width_cm-1": 50, "percent_of_modes": [1, 5, 10, 12, 11, 11, 8, 11, 9, 4, 4, 5, 0, 4, 1, 4, 0], "percent_imaginary": 1.1}, "mean_frequency_cm-1": null, "zero_point_energy_meV_per_atom": null, "vibrational_entropy_J_per_K_mol_atoms": null, "isochoric_heat_capacity_J_per_K_mol_atoms": null}, "structure": {"cell": {"a": 3.73, "c": 11.929}, "sites": [["Sr", "2a", 0, 0, 0], ["Y", "2a", 0, 0, 0.28], ["Co", "2a", 0, 0, 0.6398], ["O", "2a", 0, 0, 0.4699], ["O", "2a", 0, 0, 0.8018], ["O", "4b", 0, 0.5, 0.1554]], "relaxed_in": "r²SCAN+U (U = 2.3 eV on Co)", "starting_structure": "a calculated one from the Materials Project"}, "ground_state": {"method": "r²SCAN+U", "program": "our DFT code", "energy_above_hull_meV_per_atom": 54, "magnetic_order": "none"}, "notes_on_the_results": {"notes": ["There are imaginary modes at 1 of the 4 wavevectors that were calculated. The lowest calculated mode is 83i cm⁻¹ at q = (1/2, 1/2, 0). It has 60% of its kinetic energy on O and 39% on Y. O moves furthest. So the crystal would distort at 0 K, unless zero-point motion prevents it. Heat can make such a structure stable, which harmonic phonons can't show.", "The sums over the modes don't count as values, since they need every mode to be real. With every imaginary mode, which is 1.1% of all, taken as a real one of the same size, the sums over the zone give a mean frequency of 332 cm⁻¹, a zero-point energy of 61.7 meV per atom, and at 298 K an entropy of 20.7 and a heat capacity of 19.7 J/(K·mol of atoms). The lowest gap in the spectrum runs from 481 to 487 cm⁻¹."]}, "run_times": {"this_property": ["Our DFT code, r²SCAN+U single point, 13 runs (7 atoms, 288 k-points): 18 to 41 s each on 4 vCPUs (Intel Xeon), summing to 7.2 min.", "Our DFT code, r²SCAN+U single point, 27 runs (14 atoms, 144 k-points): 11 to 28 s each on 16 vCPUs (Intel Xeon), summing to 7.9 min.", "Our DFT code, r²SCAN+U DFPT permittivity and Born charges with their ground state (7 atoms, 200 k-points, 600-point k-mesh for the density and further k-points of its own for the field's response): 2.4 min on 4 vCPUs (Intel Xeon).", "phonopy, phonon spectrum and thermal properties from given force constants (7 atoms): 2 s on 4 vCPUs (Intel Xeon).", "phonopy, phonon density of states from given force constants (7 atoms): 2 s on 4 vCPUs (Intel Xeon).", "phonopy, phonon dispersion from given force constants (7 atoms): 1 s on 4 vCPUs (Intel Xeon).", "Together these used 2.7 vCPU-hours."]}}